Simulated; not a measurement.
{"formula": "Pt2CuGe", "space_group": "Fmmm", "property": "orbital make-up of the electronic states", "method": {"name": "r²SCAN, with Löwdin's projections of the states", "program": "our DFT code", "known_error": "In our tests on 61 crystals, our DFT code and VASP agreed within 0.05 eV on a centre and 1 point on a share nine times in ten, but another choice of orbitals often changes a share by 10 to 60% of itself, and typically moves a centre by 0.1 eV, or by 0.3 for an early metal's d and 0.7 for a metal's p."}, "notes": ["Our DFT code projects the states on free atoms' orbitals, made orthogonal by Löwdin's method, and our own script averages over energy, so counts and shares are approximate.", "A shell's centre is the mean energy of the middle 80% of its filled states, over all its element's atoms, and its marks are the means around their 10% and 90% points. Its count includes its share of the bonds, so a formally empty shell has one too.", "Energies are from the Fermi level, and states are counted down to −12 eV, or −17 for Ge 4s and Ge 4p. A shell may have gaps between its marks, so its centre is a mean and needn't be a level. Weight in a distant band can pull a mark far out, and the centre too.", "Densities of states are of both spins, and are converged to about 5%, except beside narrow peaks and in dips. Those at the Fermi level are averaged over about 0.1 eV, so beside a steep edge they take in its tail.", "The rest of the states lies in shells that aren't named, such as most elements' outer s, or in no orbital, as between the atoms. Most metals' empty p shells aren't projected on, so their neighbours' counts and shares take in part of that weight.", "These states are calculated without spin–orbit coupling, which would split Pt 5d."], "structure": {"cell": {"a": 7.328, "b": 7.695, "c": 8.084}, "sites": [["Pt", "8f", 0.25, 0.25, 0.25], ["Pt", "8g", 0.2018, 0, 0], ["Cu", "8h", 0, 0.2982, 0], ["Ge", "8i", 0, 0, 0.2549]], "relaxed_in": "r²SCAN", "starting_structure": "a calculated one from the Alexandria database"}, "values": {"filled_shells": {"Pt 5d": {"electrons_per_atom": 9.0, "centre_eV": -3.93, "lower_mark_eV": -6.4, "upper_mark_eV": -1.6}, "Cu 3d": {"electrons_per_atom": 9.7, "centre_eV": -3.07, "lower_mark_eV": -4.8, "upper_mark_eV": -1.7}, "Ge 4s": {"electrons_per_atom": 1.5, "centre_eV": -9.86, "lower_mark_eV": -12.0, "upper_mark_eV": -2.2}, "Ge 4p": {"electrons_per_atom": 2.8, "centre_eV": -5.49, "lower_mark_eV": -7.9, "upper_mark_eV": -1.4}}, "states_at_the_fermi_level_per_eV_per_atom": 0.26, "mean_states_per_eV_per_atom_in_ranges_from_the_fermi_level": {"−1.5 to 0 eV": 0.43, "−0.3 to 0 eV": 0.27, "0 to 0.3 eV": 0.3, "0 to 1.5 eV": 0.4}, "shares_at_the_fermi_level_percent": {"Pt 5d": 41, "Ge 4p": 25, "Cu 3d": 11, "Ge 4s": 5, "the rest": 17}, "states_at_the_fermi_level_per_eV_per_atom_of_its_element": {"Pt 5d": 0.22, "Cu 3d": 0.12, "Ge 4s": 0.056, "Ge 4p": 0.27}}, "ground_state": {"method": "r²SCAN", "program": "our DFT code", "energy_above_hull_meV_per_atom": 78, "magnetic_order": "none"}, "notes_on_the_results": {"notes": ["Within 1.5 eV of the Fermi level the density of states, per eV and atom and averaged over about 0.1 eV, is highest (0.85) at −1.45 eV. Within 1.5 eV of the Fermi level it is lowest (0.21) at −0.80 eV.", "The remaining notes are on the crystal's structure and ground state.", "The crystal's relaxation began in space group C2/m with 8 atoms in the primitive cell, and ended within 0.03 Å of the higher symmetry of space group Fmmm.", "The crystal lies 78 meV per atom above another structure of this formula, one built by analogy with a form of Pt₂CuB, in space group Cmcm."]}, "run_times": {"this_property": ["Our DFT code, r²SCAN single point with density of states (8 atoms, 576 k-points, 3,600-point k-mesh for the density of states): 73 s on 16 vCPUs (Intel Xeon)."]}}